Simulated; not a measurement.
{"case": "Zn in place of Ga at the interface of ErAs(001) on GaAs(001), ending in As", "method": "The results below are calculated by density functional theory, and not measured. Each follows the name of its functional. The learned potential PET-MAD relaxed 82 starting structures. From its lowest and displacements of the best, r²SCAN in our DFT code (PAW, 500 eV, Gaussian smearing of 0.1 eV) relaxed 13 to 0.02 eV/Å on a shifted 3×3 k-mesh, and gave the listed sites' values on 5×5. The slab has a dipole correction. Its two ends are held, at the distance that PET-MAD's relaxation or else the clean cell gave, unless r²SCAN's stress across it was over 0.3 GPa and so reset that. HSE06, also in our DFT code, ran on the whole cell at r²SCAN's structures. Its value is its difference from r²SCAN on 2×2, added to r²SCAN's. Band edges are the bulk crystal's in the same functional, placed in the cell by the potential at its atoms. For the lower density, only each region's lowest site, and any undistorted rival of a distorted one, were relaxed again by r²SCAN in a wider cell, with spin where they had it and values on 3×3. The meshes leave a change of under about 0.03 eV between the densities unresolved. Er is trivalent, with its 4f shell in the core, and PET-MAD was given Y in its place. A site has spin only where a moment is given. Nothing has spin–orbit coupling.", "check_against_measurements": "Too few measurements were found to check this method on compounds: r²SCAN missed 5 measured shifts of the barrier, all but one by hydrogen at an unknown density, by 0.06 eV (root mean square), against 0.14 eV for guessing no change. At contacts on Si and Ge the same method failed its checks of both segregation energies and shifts. No measurement tested a segregation or partition energy at a contact on a compound, which site is lowest, the barriers themselves, or any value in HSE06 or at the lower density.", "numerical_checks": "In 24 cases at contacts, r²SCAN single points in VASP came within 0.08 eV of our DFT code's for one segregation energy each and any shift, and a finer k-mesh moved those by up to 0.04 eV. A longer search found no lower site for that energy but for a form of Se in Si that only a dense sheet can take. A slab thinner by a fifth moved four dopants' energies at one contact by up to 0.07 eV from the semiconductor's interior and 0.13 eV from the metal's.", "limits": "This is one ordered interface at 0 K, with one dopant atom in each cell. It has no steps, dislocations, vacancies, clusters or second phases, which can dominate a real sample, and nothing tests whether so much of the dopant would dissolve.", "interface": "Calculated figures here are r²SCAN's, unless another method is named. ErAs (rock salt, space group Fm-3m, with a = 5.74 Å before straining) is laid with its (001) face on GaAs(001), and its [1 0 0] direction along the semiconductor's [1 0 0]. The semiconductor has r²SCAN's own lattice, and the contact is strained to fit it, by −1.3% both along that direction and across it. That leaves it under a mean compression of 2.3 GPa, which a relaxed film lacks. That stress raises a dopant's energy inside the contact by about 0.07 eV for each 5 Å³ that it adds, and does the opposite for one that shrinks the crystal. The GaAs ends in a plane of 4 As, with 2 bonds between those atoms. The next plane has 4 Er and 4 As, and the one over it 4 Er and 4 As. The bonds from the semiconductor to the contact, up to 1.2 times the sum of the covalent radii, are 4 As–Er of 2.95 Å. The slab has 28 Å of the semiconductor under 14 Å of the contact. The contact's far face is held on the strained crystal's sites, and is bare. Hydrogen closes 6 of the 8 bonds of the semiconductor's far face, and lone pairs fill the rest. In r²SCAN the Fermi level lies in or close to the valence band, so carriers bend the bands, by 0.11 eV between a depth of 8 Å and where the barrier is read. The learned potential PET-MAD searched over where each crystal ends and how the two lie, and r²SCAN relaxed 4 of its lowest structures. The lowest of those was taken, with chemical potentials in the middle of their range, but one that ends in Ga ties with it, and may have a very different barrier. Short anneals with that potential then found no lower arrangement of the same atoms. Er has its 4f shell in the core, and in that search the learned potential treated it as yttrium. The search may have missed a lower structure, and kept only abrupt ones, so any mixing or further reaction of the two crystals is left out. The structure wasn't compared with a measured one.", "definitions": "The segregation energy is that of the cell with Zn on the lowest site found at the interface, less that with it on the lowest found in one side's interior, both in place of Ga. It is negative where the dopant prefers the interface, which reaches from about 6.0 Å under the boundary to 2.9 Å over it. The boundary is the height at which GaAs, below, meets ErAs. The energies in sites count from that lowest site at the interface. Every cell is neutral and has one dopant, so in an interior too the dopants form a sheet. Its carriers can pass to the other side, 1 to 2 nm away, so that reference isn't a bulk crystal's at a set Fermi level. The shift is the doped cell's barrier for electrons less the clean cell's, from the electrostatic potential at the deep atoms of each side, so that it includes any band bending in the first 1 to 2 nm. The barrier for holes changes by as much the other way. A barrier lies between the Fermi level and a band edge of bulk GaAs, and is negative where the Fermi level is in that band. Zn was also tried in place of Er, with DFT only where the potential put that near the lowest. Sites that replace different atoms are compared at the chemical potentials that the crystals GaAs and ErAs set. It wasn't tried in place of As or as an interstitial, where it may lie lower.", "warnings": ["HSE06 had a coarse k-mesh here, on which other contacts' shifts were up to about 0.1 eV off.", "Some of these results are doubtful; see the notes after them."], "dopant_density_in_1e14_per_cm2": 1.56, "segregation_energy_eV": {"from the interior of GaAs": {"r2SCAN": -0.06, "HSE06": -0.1}}, "electron_barrier_shift_eV": {"r2SCAN": -0.02, "HSE06": 0.01}, "lowest_site_at_the_interface": {"relaxed_in": "r2SCAN", "place": "the fourth atomic layer of GaAs", "sort": "in place of Ga", "height_over_the_boundary_A": -5.5, "neighbours": "4 As at 2.46 to 2.49 Å", "replaces_atom": 77}, "barriers_eV": {"r2SCAN": {"clean": {"for electrons": 0.99, "for holes": -0.03}, "doped": {"for electrons": 0.97, "for holes": -0.01}}, "HSE06": {"clean": {"for electrons": 1.33, "for holes": 0.02}, "doped": {"for electrons": 1.34, "for holes": 0.01}}}, "at_a_lower_density_in_r2SCAN": {"dopant_density_in_1e14_per_cm2": 0.78, "segregation_energy_eV": {"from the interior of GaAs": 0.0}, "electron_barrier_shift_eV": 0.01, "neighbours_at_the_interface": "4 As at 2.47 to 2.49 Å"}, "sites": [{"relaxed_in": "r2SCAN", "place": "the interior of GaAs", "sort": "in place of Ga", "height_over_the_boundary_A": -14.1, "neighbours": "4 As at 2.43 Å", "replaces_atom": 39, "counts_as_the_interface": false, "energy_eV": {"r2SCAN": 0.06, "HSE06": 0.1}}, {"relaxed_in": "r2SCAN", "place": "the sixth atomic layer of GaAs", "sort": "in place of Ga", "height_over_the_boundary_A": -8.5, "neighbours": "4 As at 2.42 to 2.44 Å", "replaces_atom": 43, "counts_as_the_interface": false, "energy_eV": {"r2SCAN": 0.08}}, {"relaxed_in": "r2SCAN", "place": "the fourth atomic layer of GaAs", "sort": "in place of Ga", "height_over_the_boundary_A": -5.8, "neighbours": "4 As at 2.39 to 2.41 Å", "replaces_atom": 72, "counts_as_the_interface": true, "energy_eV": {"r2SCAN": 0.19}, "electron_barrier_shift_eV": {"r2SCAN": -0.04}}, {"relaxed_in": "r2SCAN", "place": "the fourth atomic layer of GaAs", "sort": "in place of Ga", "height_over_the_boundary_A": -5.5, "neighbours": "4 As at 2.46 to 2.49 Å", "replaces_atom": 77, "counts_as_the_interface": true, "energy_eV": {"r2SCAN": 0.0, "HSE06": 0.0}, "electron_barrier_shift_eV": {"r2SCAN": -0.02, "HSE06": 0.01}}, {"relaxed_in": "r2SCAN", "place": "the second atomic layer of GaAs", "sort": "in place of Ga", "height_over_the_boundary_A": -2.8, "neighbours": "4 As at 2.44 to 2.52 Å", "replaces_atom": 74, "counts_as_the_interface": true, "energy_eV": {"r2SCAN": 0.1, "HSE06": 0.07}, "electron_barrier_shift_eV": {"r2SCAN": -0.01, "HSE06": 0.02}}], "change_in_an_electrons_potential_energy": {"about": "In r²SCAN, with the dopant on that lowest site: the median over the other atoms in slices of 4 Å, against the deep atoms of GaAs.", "height_over_the_boundary_A": [-29, -25, -22, -18, -14, -10, -6, -2, 1, 6, 10, 14], "eV": [-0.02, -0.01, -0.01, 0.0, 0.04, 0.11, 0.15, 0.07, 0.03, 0.02, 0.02, 0.02]}, "structures": {"about": "Cartesian positions in Å, both relaxed in r²SCAN. The doped one has the lowest site at the interface, and began from PET-MAD's relaxed structure. Atoms count from 1.", "cell": [[8.0141, 0.0, 0.0], [0.0, 8.0141, 0.0], [0.0, 0.0, 59.6253]], "boundary_z": 37.29, "held_atoms": [1, 2, 8, 9, 15, 16, 22, 23, 29, 30, 31, 32, 33, 34, 113, 114, 121, 122, 129, 130, 137, 138], "clean": ["As 4.004 6.075 7.397", "Ga 6.181 2.032 9.004", "As 6.007 4.030 10.416", "Ga 8.011 8.000 11.833", "As 8.011 2.010 13.235", "Ga 2.009 6.019 14.669", "As 2.000 0.008 16.087", "As 4.004 1.878 7.784", "Ga 5.834 6.039 9.004", "As 6.007 0.023 10.416", "Ga 8.011 4.034 11.834", "As 8.011 6.018 13.265", "Ga 1.991 2.012 14.669", "As 2.000 4.015 16.087", "As 8.010 5.882 7.784", "Ga 1.827 2.024 9.002", "As 2.000 4.023 10.414", "Ga 4.003 0.026 11.834", "As 4.003 2.010 13.265", "Ga 5.998 6.018 14.665", "As 6.007 0.007 16.082", "As 8.010 2.061 7.396", "Ga 2.174 6.031 9.002", "As 2.000 0.016 10.414", "Ga 4.003 3.993 11.833", "As 4.002 6.017 13.234", "Ga 6.016 2.011 14.665", "As 6.007 4.014 16.082", "H 4.010 4.567 7.264", "H 4.009 0.514 7.143", "H 4.001 2.666 6.505", "H 8.004 4.514 7.150", "H 0.000 6.662 6.500", "H 8.004 0.553 7.273", "Ga 4.006 4.012 17.502", "As 4.007 6.018 18.917", "Ga 6.008 2.011 20.344", "As 6.007 4.014 21.764", "Ga 0.007 0.006 23.172", "As 0.014 2.010 24.587", "Ga 2.000 6.017 26.042", "As 2.000 0.006 27.472", "Ga 4.054 4.013 28.843", "Ga 4.006 0.010 17.502", "As 4.007 2.011 18.921", "Ga 6.006 6.018 20.344", "As 6.007 0.007 21.764", "Ga 0.007 4.014 23.172", "As 0.014 6.017 24.588", "Ga 2.000 2.010 26.042", "As 2.000 4.013 27.472", "Ga 4.054 0.006 28.843", "Ga 8.008 4.017 17.502", "As 8.007 6.018 18.921", "Ga 1.999 2.011 20.329", "As 2.000 4.014 21.743", "Ga 3.993 0.007 23.172", "As 3.986 2.010 24.588", "Ga 6.007 6.017 25.972", "As 6.007 0.006 27.374", "Ga 7.960 4.013 28.844", "Ga 8.008 0.005 17.502", "As 8.007 2.011 18.917", "Ga 2.001 6.018 20.329", "As 2.000 0.007 21.742", "Ga 3.993 4.014 23.172", "As 3.986 6.017 24.587", "Ga 6.007 2.010 25.972", "As 6.007 4.013 27.374", "Ga 7.960 0.006 28.844", "As 7.930 6.017 30.259", "Ga 2.000 2.009 31.519", "As 1.999 4.013 32.863", "Ga 3.802 0.005 34.507", "As 3.252 2.009 35.857", "As 4.084 6.017 30.259", "Ga 6.007 2.009 31.838", "As 6.006 4.013 33.315", "Ga 0.196 0.005 34.507", "As 0.739 2.009 35.859", "Er 7.997 6.015 38.702", "As 5.990 0.005 38.683", "Er 5.990 4.012 41.566", "As 3.986 6.016 41.634", "Er 3.983 6.015 38.702", "As 1.983 0.004 38.810", "Er 1.983 4.012 41.625", "As 7.994 6.016 41.633", "As 7.930 2.010 30.259", "Ga 2.000 6.016 31.519", "As 1.999 0.006 32.863", "Ga 3.802 4.013 34.507", "As 3.252 6.016 35.857", "As 4.084 2.010 30.259", "Ga 6.007 6.016 31.838", "As 6.006 0.006 33.315", "Ga 0.196 4.012 34.507", "As 0.739 6.016 35.859", "Er 7.997 2.008 38.702", "As 5.990 4.012 38.683", "Er 5.990 0.006 41.566", "As 3.986 2.009 41.634", "Er 3.982 2.008 38.702", "As 1.983 4.012 38.810", "Er 1.983 0.005 41.625", "As 7.994 2.009 41.633", "Er 7.988 6.016 44.492", "As 5.989 0.005 44.500", "Er 5.988 4.013 47.381", "As 3.984 6.017 47.388", "Er 3.984 2.010 50.260", "As 1.980 4.013 50.283", "Er 1.979 0.007 53.125", "As 7.990 2.010 53.125", "Er 7.989 2.009 44.491", "As 5.989 4.012 44.500", "Er 5.989 0.006 47.381", "As 3.985 2.009 47.388", "Er 3.984 6.017 50.259", "As 1.980 0.006 50.283", "Er 1.979 4.014 53.125", "As 7.990 6.017 53.125", "Er 3.989 6.016 44.491", "As 1.982 0.005 44.519", "Er 1.981 4.013 47.390", "As 7.992 6.016 47.388", "Er 7.990 2.009 50.259", "As 5.987 4.013 50.280", "Er 5.986 0.007 53.125", "As 3.983 2.010 53.125", "Er 3.989 2.009 44.492", "As 1.982 4.012 44.519", "Er 1.981 0.006 47.390", "As 7.992 2.010 47.388", "Er 7.990 6.017 50.260", "As 5.987 0.006 50.280", "Er 5.986 4.014 53.125", "As 3.983 6.017 53.125"], "doped": ["As 4.004 6.075 7.411", "Ga 6.181 2.032 9.017", "As 6.007 4.030 10.431", "Ga 8.011 8.002 11.850", "As 8.012 2.011 13.253", "Ga 2.009 6.020 14.688", "As 2.000 0.010 16.108", "As 4.004 1.878 7.798", "Ga 5.834 6.039 9.018", "As 6.007 0.023 10.432", "Ga 8.011 4.035 11.851", "As 8.011 6.019 13.284", "Ga 1.991 2.013 14.689", "As 2.000 4.017 16.108", "As 8.010 5.882 7.798", "Ga 1.827 2.024 9.015", "As 2.000 4.024 10.430", "Ga 4.003 0.028 11.851", "As 4.003 2.012 13.284", "Ga 5.998 6.020 14.686", "As 6.007 0.009 16.104", "As 8.010 2.061 7.410", "Ga 2.174 6.031 9.016", "As 2.000 0.017 10.430", "Ga 4.003 3.994 11.850", "As 4.003 6.018 13.253", "Ga 6.016 2.013 14.686", "As 6.007 4.017 16.104", "H 4.010 4.567 7.278", "H 4.009 0.514 7.156", "H 4.001 2.666 6.519", "H 8.004 4.514 7.164", "H 0.000 6.662 6.514", "H 8.004 0.553 7.287", "Ga 4.005 4.015 17.526", "As 4.007 6.021 18.942", "Ga 6.008 2.014 20.369", "As 6.007 4.016 21.788", "Ga 0.004 0.012 23.203", "As 0.012 2.015 24.617", "Ga 2.001 6.022 26.058", "As 2.001 0.002 27.481", "Ga 4.040 3.999 28.875", "Ga 4.005 0.012 17.526", "As 4.006 2.014 18.945", "Ga 6.006 6.021 20.371", "As 6.007 0.012 21.788", "Ga 0.004 4.017 23.203", "As 0.009 6.022 24.612", "Ga 2.000 2.015 26.073", "As 2.001 4.028 27.482", "Ga 4.039 0.031 28.875", "Ga 8.009 4.020 17.526", "As 8.008 6.021 18.946", "Ga 1.999 2.014 20.359", "As 2.000 4.017 21.773", "Ga 3.996 0.013 23.203", "As 3.989 2.015 24.617", "Ga 6.007 6.022 26.012", "As 6.008 0.011 27.409", "Ga 7.975 3.999 28.875", "Ga 8.009 0.007 17.526", "As 8.008 2.013 18.941", "Ga 2.001 6.021 20.359", "As 2.000 0.011 21.773", "Ga 3.996 4.016 23.203", "As 3.992 6.022 24.611", "Ga 6.007 2.015 26.013", "As 6.008 4.019 27.409", "Ga 7.976 0.032 28.875", "As 7.927 6.023 30.277", "Ga 2.000 2.015 31.486", "As 1.998 4.009 32.875", "Ga 3.826 0.003 34.505", "As 3.244 2.016 35.860", "As 4.087 6.023 30.277", "Zn 6.006 2.012 31.845", "As 6.006 4.005 33.339", "Ga 0.174 0.004 34.507", "As 0.743 2.016 35.864", "Er 7.995 6.019 38.712", "As 5.992 0.009 38.686", "Er 5.991 4.015 41.567", "As 3.987 6.019 41.635", "Er 3.989 6.019 38.711", "As 1.984 0.008 38.804", "Er 1.984 4.016 41.624", "As 7.996 6.019 41.636", "As 7.911 2.015 30.287", "Ga 1.999 6.022 31.539", "As 1.999 0.023 32.876", "Ga 3.825 4.027 34.503", "As 3.241 6.023 35.874", "As 4.102 2.015 30.287", "Ga 6.007 6.023 31.875", "As 6.007 0.025 33.342", "Ga 0.172 4.027 34.506", "As 0.748 6.023 35.878", "Er 7.996 2.012 38.706", "As 5.992 4.015 38.686", "Er 5.991 0.009 41.567", "As 3.986 2.012 41.633", "Er 3.987 2.012 38.704", "As 1.984 4.016 38.805", "Er 1.984 0.009 41.625", "As 7.996 2.012 41.633", "Er 7.990 6.019 44.492", "As 5.990 0.009 44.500", "Er 5.989 4.015 47.380", "As 3.985 6.019 47.388", "Er 3.985 2.011 50.260", "As 1.981 4.015 50.283", "Er 1.979 0.007 53.125", "As 7.990 2.010 53.125", "Er 7.990 2.012 44.491", "As 5.990 4.015 44.501", "Er 5.989 0.008 47.380", "As 3.985 2.012 47.388", "Er 3.985 6.018 50.259", "As 1.981 0.007 50.283", "Er 1.979 4.014 53.125", "As 7.990 6.017 53.125", "Er 3.991 6.019 44.492", "As 1.983 0.008 44.518", "Er 1.982 4.015 47.389", "As 7.993 6.019 47.388", "Er 7.991 2.011 50.259", "As 5.988 4.014 50.280", "Er 5.986 0.007 53.125", "As 3.983 2.010 53.125", "Er 3.991 2.012 44.491", "As 1.983 4.016 44.518", "Er 1.982 0.008 47.389", "As 7.993 2.012 47.388", "Er 7.991 6.018 50.260", "As 5.988 0.007 50.280", "Er 5.986 4.014 53.125", "As 3.983 6.017 53.125"]}, "notes_on_the_results": {"warnings": ["In r²SCAN the Fermi level of the clean and doped cells lies at or past a band edge of GaAs. Carriers then limit the shift, which depends on the method's gap and the slab's thickness.", "In HSE06 the Fermi level of the clean and doped cells lies at or past a band edge of GaAs. Carriers then limit the shift, which depends on the method's gap and the slab's thickness."]}, "run_times": ["r²SCAN relaxation in our DFT code, 14 runs (138 atoms): 443 to 922 s each on 16 vCPUs (AMD EPYC).", "search of the dopant's sites with the learned potential PET-MAD (138 atoms): 135 s on 16 vCPUs (Intel Xeon).", "r²SCAN single point in our DFT code, 8 runs (138 to 276 atoms): 264 to 1,049 s each on 32 vCPUs (AMD EPYC).", "r²SCAN single point in our DFT code, 10 runs (138 atoms): 119 to 946 s each on 16 vCPUs (AMD EPYC).", "HSE06 single point in our DFT code, 4 runs (138 atoms): 4,784 to 8,641 s each on 60 vCPUs (AMD EPYC, Intel Xeon).", "r²SCAN relaxation in our DFT code, 3 runs (276 atoms): 568 to 887 s each on 32 vCPUs (AMD EPYC).", "r²SCAN band edges of a bulk crystal in our DFT code, 2 runs (2 atoms): 5 to 7 s each on 16 vCPUs (AMD EPYC).", "HSE06 band edges of a bulk crystal in our DFT code (2 atoms): 8 s on 16 vCPUs (AMD EPYC)."]}